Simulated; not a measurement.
{"formula": "Ni2RhSe6", "space_group": "C2/m", "property": "plasma frequency and Fermi velocity", "method": {"name": "r²SCAN+rVV10", "program": "The DFT code and BoltzTraP2 26.3.1", "known_error": "In our tests on 28 metals, its plasma frequencies missed the measured ones by 13% in the median and were mostly too high, most of all in the magnets Fe and FeSn, at 1.7 and 2.6 times the measured."}, "notes": ["BoltzTraP2 interpolated the bands from 1009 irreducible k-points. The sums over the Fermi surface are at 300 K, without spin–orbit coupling. The plasma frequency is Drude's, unscreened. All electrons are taken to have one mean free path λ, which isn't calculated. Correlations that make electrons heavier are left out."], "values": {"plasma_frequency_eV": 3.21, "rms_fermi_velocity_1e5_m_per_s": 5.49, "resistivity_times_mean_free_path_1e-16_ohm_m2": 28.5, "lowest_plasma_frequency_eV": 2.58, "highest_plasma_frequency_eV": 3.56, "resistivity_times_mean_free_path_along_best_axis_1e-16_ohm_m2": 23.5, "resistivity_times_mean_free_path_along_worst_axis_1e-16_ohm_m2": 42.6}, "structure": {"cell": {"a": 11.784, "b": 3.591, "c": 7.928, "beta": 96.35}, "sites": [["Ni", "4i", 0.3302, 0, 0.6658], ["Rh", "2a", 0, 0, 0], ["Se", "4i", 0.1424, 0, 0.5222], ["Se", "4i", 0.1971, 0, 0.1426], ["Se", "4i", 0.4758, 0, 0.206]], "relaxed_in": "r²SCAN+rVV10", "starting_structure": "a calculated one from the Alexandria database"}, "ground_state": {"method": "r²SCAN+rVV10", "program": "dft", "energy_above_hull_meV_per_atom": 16, "magnetic_order": "none"}, "notes_on_the_results": {"notes": ["The plasma frequency is 3.56 eV along b, 3.39 at 24° from [101] and 2.58 along [10−1], with a root mean square of 3.21. On their own k-mesh, these sums have 0.24 states per eV and atom at the Fermi level.", "The resistivity times λ is 23.5 × 10⁻¹⁶ Ω m² along b, 25.6 at 27° from the normal to the ab plane and 42.6 at 5° from [10−1], with a harmonic mean of 28.5."]}, "run_times": {"this_property": ["r²SCAN+rVV10 single point with band energies, 5 runs (9 atoms, 288 k-points): from 12 s (bands at 137 k-points) to 25 s (bands at 1,009 k-points) on 16 vCPUs (AMD EPYC), summing to 88 s.", "BoltzTraP2, band interpolation and Boltzmann transport, 3 runs (9 atoms, 6 bands): from 3 s (137 irreducible k-points) to 7 s (1,009 irreducible k-points) on 4 vCPUs (AMD EPYC), summing to 15 s.", "Together these used 24 vCPU-minutes."]}}